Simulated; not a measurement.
{"formula": "Zn5Te4S", "space_group": "Imm2", "property": "point defect", "of": {"defect": "Eu on Zn's site", "site": ["Zn", "2a", 0, 0, 0]}, "method": {"name": "r²SCAN+rVV10 supercell at one k-point, searched from several starting structures in PBEsol, corrected for its size, and set against HSE06's band edges", "program": "VASP 6.6.1, with our DFT code for the band edges and the permittivity, and pydefect 0.10.1 for the correction", "known_error": "Levels of a 4f shell weren't checked against measurement, but in r²SCAN Eu's lay 1.1 and 2.9 eV nearer the valence band, in two crystals, than an empirical model of spectra puts them; formation energies were 0.5 eV off for Schottky and Frenkel pairs, nearly all in halides, and a like calculation of neutral oxygen vacancies was 0.8 eV off."}, "notes": ["Charges from +3 to −1 were calculated, in a supercell of 50 atoms whose images lie 10.3 Å apart. There, at one mean-value k-point, away from Γ, VASP relaxed 20 defect structures with PBEsol, and then, with r²SCAN+rVV10, the best at each charge that the defect held. A relaxation stops, often at its first step in the second functional, once it is predicted to gain under 4 meV more in the first or 8 meV in the second, and that gain is counted. One that runs out of steps may have up to 50 meV left. The size correction (after Kumagai and Oba) uses a static permittivity of 10.1 to 10.5 by axis. Of three sites it is on the one that is lowest at a charge of +1, by 0.94 and 1.34 eV in PBEsol. Its other charges were started only there, and on another site its levels may differ.", "Where Eu has a partly filled d or f shell, its levels are less sure, since r²SCAN misplaces such a shell. Spin–orbit coupling is left out, though it is strong in the f shell of Eu.", "The remaining notes are on the crystal's structure and ground state.", "The gap in r²SCAN+rVV10 is typically 20 to 30% too narrow, by our tests.", "With spin–orbit coupling a gap in r²SCAN+rVV10 is usually too narrow, so it needn't be nearer the real one than the gap without."], "caution": "Some of these results are doubtful; see the notes after them.", "values": {"host_band_gap_eV": 1.97, "stable_charges": [0], "transition_levels": [], "formation_energy_with_fermi_level_at_valence_band_top_eV": {"0": 0.8, "-1": 3.62}, "formation_energy_with_fermi_level_in_mid_gap_eV": 0.8, "growth_for_these_energies": {"favours_the_defect": "most", "chemical_potentials_from_elements_at_0_K_eV": {"Eu": -3.05, "Zn": -0.01}, "in_equilibrium_with": ["the phases into which the crystal would decompose, in its place", "solid ZnS from the Materials Project", "solid EuS from the Materials Project"]}, "unpaired_electrons": {"0": 7}}, "structure": {"cell": {"a": 4.204, "b": 21.059, "c": 5.909}, "sites": [["Zn", "2a", 0, 0, 0], ["Zn", "4d", 0, 0.2007, 0.0522], ["Zn", "4d", 0, 0.4113, 0.0535], ["Te", "4d", 0, 0.0953, 0.2894], ["Te", "4d", 0, 0.3048, 0.2916], ["S", "2b", 0, 0.5, 0.2928]], "relaxed_in": "r²SCAN+rVV10", "starting_structure": "a calculated one, made by putting other elements into a structure from the Materials Project or the Crystallography Open Database and relaxing it with the learned potential PET-OMat"}, "ground_state": {"method": "r²SCAN+rVV10", "program": "our DFT code", "energy_above_hull_meV_per_atom": 30, "magnetic_order": "none"}, "notes_on_the_results": {"notes": ["Aligned by the mean electrostatic potential, HSE06's valence-band top lies 0.25 eV below r²SCAN+rVV10's, and its conduction-band bottom 0.25 eV above r²SCAN+rVV10's, whose gap is 1.46 eV with the supercell's settings. These values leave out spin–orbit coupling, which narrows the ground state's gap by 0.16 eV. Unless it is said below, a deep level stays put while those edges move, so its depth changes by that edge's shift.", "The defect is neutral at every Fermi level, with no level in the gap.", "At a charge of 0, with seven unpaired electrons and 99% of the atoms' spin on one Eu, it has 2 S at 2.76 Å and 2 Te at 3.10 to 3.17 Å, where Zn had 2 S at 2.43 Å and 2 Te at 2.64 Å, and lies 0.7 Å off the site.", "These energies put the crystal 30 meV per atom above its competing phases of other formulas, which is within the functional's error, so it is taken as level with them, which narrows the chemical potentials' range or fixes them.", "These further numbers aren't settled. A state at a charge of +1 isn't counted, since a carrier is too loosely held for this method to be trusted on its energy. If it is counted, then by r²SCAN+rVV10's own states, at +1, 0 and −1, (+1/0) lies 0.00 eV above the valence-band top. A carrier in a wide orbital is counted from its band edge there, and moves with it from r²SCAN to HSE06. The energy of so spread a hole depends on the cell. At its one k-point, the perfect crystal's highest filled level lies 0.21 eV below the valence-band top.", "At a charge of −1, where it isn't stable, the last carriers may be the band's own, which only so small a cell holds near the defect. Each charge's spin was set by Hund's rule. Only the nearest neighbours are listed, so longer bonds may be left out."]}, "run_times": {"this_property": ["Our DFT code, r²SCAN single point, 2 runs (10 atoms): 11 s (40 k-points) and 23 s (200 k-points) on 4 vCPUs (AMD EPYC).", "Our DFT code, r²SCAN single point with band energies, 3 runs (10 atoms): from 10 s (40 k-points, bands at 8 k-points) to 23 s (40 k-points, bands at 60 k-points) on 4 vCPUs, summing to 46 s.", "Our DFT code, HSE06 single point with band energies (10 atoms, 48 k-points, bands at 1 k-point): 91 s on 16 vCPUs (AMD EPYC).", "Our DFT code, r²SCAN DFPT Γ-point phonons, permittivity and Born charges with their ground state (10 atoms, 64 k-points, 432-point k-mesh for the density and further k-points of its own for the field's response): 7.2 min on 4 vCPUs (Intel Xeon Platinum 8488C).", "pydefect, finite-size charge corrections, 19 runs: 2 to 3 s each on 4 vCPUs (AMD EPYC), summing to 39 s.", "Its runs, timed or not, include those on the perfect crystal, and any on an element, but not those behind its hull of competing phases."]}}